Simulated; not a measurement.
{"formula": "C20H36N6NiS2", "space_group": "P-1", "property": "Bader charges", "method": {"name": "r²SCAN+rVV10, with Bader's analysis of the density", "program": "our DFT code", "known_error": "In our tests on over 100 crystals, our DFT code's and VASP's mean charges of an element differed by 0.01 e in the median, and by about 0.3 e at most, in perchlorates, where our DFT code's match a calculation with all the electrons."}, "notes": ["Sites are numbered by element in the order of the structure's list, and are given only where an element's atoms differ by 0.05 e or more.", "A Bader charge is not an oxidation state: in a salt it's usually smaller, and in an alloy it also counts how the atoms share the space.", "Our own script averages the atoms' charges, and gives any maximum of the density on a bond between two like atoms of a non-metal or metalloid to those atoms.", "The remaining notes are on the crystal's structure and ground state.", "In a crystal of molecules, the gap in r²SCAN+rVV10 was typically 35 to 45% narrower than by G₀W₀ in our tests."], "structure": {"cell": {"a": 7.205, "b": 7.875, "c": 10.198, "alpha": 70.18, "beta": 86.53, "gamma": 89.63}, "sites": [["N", "2i", 0.0057, 0.979, 0.1939], ["N", "2i", 0.2235, 0.8705, 0.0011], ["N", "2i", 0.2599, 0.251, 0.2202], ["H", "2i", 0.0187, 0.3573, 0.8178], ["H", "2i", 0.0585, 0.1981, 0.5141], ["H", "2i", 0.0303, 0.6501, 0.8922], ["H", "2i", 0.0712, 0.5249, 0.3452], ["H", "2i", 0.0911, 0.0849, 0.1938], ["H", "2i", 0.1475, 0.3725, 0.6597], ["H", "2i", 0.1447, 0.9438, 0.44], ["H", "2i", 0.1652, 0.7069, 0.5035], ["H", "2i", 0.1782, 0.9532, 0.6603], ["H", "2i", 0.2244, 0.6205, 0.7875], ["H", "2i", 0.232, 0.5443, 0.9721], ["H", "2i", 0.2671, 0.1097, 0.7304], ["H", "2i", 0.3626, 0.9369, 0.2484], ["H", "2i", 0.3615, 0.7003, 0.3154], ["H", "2i", 0.4135, 0.8333, 0.8459], ["H", "2i", 0.3961, 0.2863, 0.8359], ["H", "2i", 0.4167, 0.2425, 0.0177], ["H", "2i", 0.4741, 0.5672, 0.1089], ["Ni", "1a", 0, 0, 0], ["C", "2i", 0.0083, 0.3573, 0.7115], ["C", "2i", 0.0833, 0.8177, 0.4394], ["C", "2i", 0.0903, 0.8123, 0.2907], ["C", "2i", 0.1819, 0.6507, 0.8818], ["C", "2i", 0.1829, 0.9871, 0.7553], ["C", "2i", 0.2638, 0.834, 0.8688], ["C", "2i", 0.2945, 0.8157, 0.2419], ["C", "2i", 0.3357, 0.8068, 0.0997], ["C", "2i", 0.3357, 0.2819, 0.3095], ["C", "2i", 0.4896, 0.29, 0.9149], ["S", "2i", 0.4409, 0.3277, 0.4303]], "relaxed_in": "r²SCAN+rVV10", "starting_structure": "a measured one from the Crystallography Open Database"}, "values": {"mean_charges_e": {"N": -1.26, "H": 0.07, "Ni": 0.91, "C": 0.19, "S": 0.13}, "charges_of_unlike_sites_e": {"N1": -1.09, "N2": -1.26, "N3": -1.43, "H1": 0.01, "H2": 0.03, "H3": 0.05, "H4": 0.05, "H5": 0.47, "H6": 0.02, "H7": 0.02, "H8": 0.04, "H9": 0.06, "H10": 0.04, "H11": 0.03, "H12": 0.04, "H13": 0.07, "H14": 0.07, "H15": 0.06, "H16": 0.04, "H17": 0.09, "H18": 0.08, "C1": -0.05, "C2": -0.05, "C3": 0.35, "C4": -0.05, "C5": 0.31, "C6": 0.33, "C7": -0.02, "C8": 0.69, "C9": 0.48, "C10": -0.06}, "mean_basin_volumes_Å3": {"N": 13.7, "H": 5.8, "Ni": 14.1, "C": 8.5, "S": 33.1}}, "ground_state": {"method": "r²SCAN+rVV10", "program": "our DFT code", "energy_above_hull_meV_per_atom": 119, "magnetic_order": "none"}, "run_times": {"this_property": ["Our DFT code, r²SCAN+rVV10 single point with Bader charges (65 atoms, 72 k-points): 43 s on 16 vCPUs (AMD EPYC)."]}}